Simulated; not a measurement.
{"formula": "Ca3Co2O7", "space_group": "Cc", "property": "band gap and magnetic moments under pressure", "method": {"name": "r²SCAN+U (U = 2.3 eV on Co), from cells of slightly less and more volume with the shape and atoms relaxed, at 0 K", "program": "dft", "known_error": "In our tests of r²SCAN on nine mostly stiff crystals without moments, the gap's dE/d ln V was on average 1.0 eV from the measured one and its dE/dP 7 meV per GPa, though a soft crystal's error per GPa can be many times that, and those tests say nothing of a magnet's slopes."}, "notes": ["The remaining notes are on the crystal's structure and ground state.", "In our tests on oxides, the gap in r²SCAN with a U missed measured ones by 0.5 eV on average, and was about as often too wide as too narrow.", "r²SCAN+U can choose the wrong magnetic order, or give one to a crystal that really has none."], "caution": "Some of these results are doubtful; see the notes after them.", "values": {"gap_slope_with_pressure_meV_per_GPa": null, "gap_slope_with_log_volume_eV": null, "least_direct_gap_slope_with_log_volume_eV": null, "log_moment_slope_with_log_volume": 1.07, "hydrostatic_bulk_modulus_GPa": 131}, "structure": {"cell": {"a": 19.335, "b": 5.202, "c": 5.311, "beta": 89.87}, "sites": [["Ca", "4a", 0, 0.2483, 0], ["Ca", "4a", 0.127, 0.2534, 0.4961], ["Ca", "4a", 0.309, 0.2537, 0.5809], ["Co", "4a", 0.2142, 0.2494, 0.0355], ["Co", "4a", 0.4098, 0.2504, 0.034], ["O", "4a", 0.0092, 0.2093, 0.5355], ["O", "4a", 0.1175, 0.2941, 0.0374], ["O", "4a", 0.2012, 0.0376, 0.7432], ["O", "4a", 0.2278, 0.4597, 0.3319], ["O", "4a", 0.3094, 0.1836, 0.022], ["O", "4a", 0.3976, 0.4699, 0.3555], ["O", "4a", 0.4196, 0.0201, 0.7363]], "relaxed_in": "r²SCAN+U (U = 2.3 eV on Co)", "starting_structure": "a calculated one from the Materials Project"}, "ground_state": {"method": "r²SCAN+U", "program": "dft", "energy_above_hull_meV_per_atom": 83, "band_gap_eV": 0.68, "magnetic_order": "antiferromagnetic"}, "notes_on_the_results": {"notes": ["With 2% less and more volume (steps of 0.02 in ln V), and the shape and atoms relaxed, in the same magnetic order, the pressure changes by +2.77 and −2.47 GPa, which is a bulk modulus of 131 GPa. Each 1% of volume changes a by 0.12%, b by 0.36% and c by 0.52%, and the angles too.", "The r²SCAN+U gap changes by −1 meV when squeezed and by −19 meV when stretched. Those make no single slope. The squeezed side alone gives a dE/d ln V of 0.06 eV and the stretched side −0.97, and neither counts as a result.", "The least direct gap changes by +2 meV when squeezed and by −29 meV when stretched. Those make no single slope. The squeezed side alone gives a dE/d ln V of −0.11 eV and the stretched side −1.43, and neither counts as a result.", "The integral of the spin density's size, which is 0.38 μB per atom, changes by −2.03% when squeezed and by +2.26% when stretched, so d ln m/d ln V is 1.07."]}, "run_times": {"this_property": ["r²SCAN+U relaxation in a fixed cell, 11 runs (48 atoms, 72 k-points, spin-polarised): from 79 s (1 step) to 11 min (8 steps) on 16 vCPUs, summing to 56 min.", "r²SCAN+U single point with band energies, 3 runs (48 atoms, 72 k-points, spin-polarised): from 2.0 min (bands at 51 k-points) to 6.0 min (bands at 49 k-points) on 16 vCPUs, summing to 13 min.", "Together these used 18 vCPU-hours."]}}